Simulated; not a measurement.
{"material": "In₀.₂₅Ga₀.₇₅N/GaN on GaN(10−10)", "family": "junctions of wurtzite nitrides and oxides", "design": {"substrate": "GaN", "face": "10-10", "first": "In0.25Ga0.75N", "second": "GaN"}, "junction": "In₀.₂₅Ga₀.₇₅N/GaN on GaN(10−10)", "substrate": "GaN", "face": "10-10", "method": "VASP. Each layer is strained to the substrate's lattice and relaxed in r²SCAN+rVV10. Its band edges are HSE06's, plus the shift that spin–orbit coupling gives the valence edge in r²SCAN. A superlattice of the two, relaxed in r²SCAN, lines them up. An alloy's conduction edge is the centre of its lowest unfolded valley.", "check_against_measurements": {"summary": "Against ten measured wurtzite junctions, all with GaN or ZnO as one side, changes in the barrier for holes were worse than predicting none. That comes from ScAlN on GaN, which missed a second-hand value (Jin et al., 2020, as quoted by Lonergan et al., 2026) by 0.79 eV. Our DFT code gives the same barrier within 0.01, and the cause is unchecked. Scandium was left out of these rules after that was seen. The other nine missed by 0.07 on average, where their measured barriers average only 0.11 and none is over 0.25, so they miss the bar too. Of four barriers for electrons, two came out at about half the measured value, and one at over twice it. Larger barriers are unchecked, and the gaps weren't scored.", "properties": {"barrier for electrons": {"bar": "missed, with only four measured junctions against the six needed, which were 0.18 eV off on barriers that average 0.33", "least_change_taken_as_resolved": "0.35 eV"}, "barrier for holes": {"bar": "missed, with an error in a change of 0.25 eV, or 0.09 without one junction with scandium, where predicting no change has 0.17 and the bar is half of that", "least_change_taken_as_resolved": "0.35 eV"}}, "failed": {"barrier for holes, counting one junction with scandium, which was then left out of the family": "an error in a change of 0.25 eV, against a bar of 0.09 and 0.17 for predicting no change"}}, "limits": "The atoms are at rest and the interfaces abrupt. Each layer is taken as coherent and uniform, whether or not it could be grown so. This method's gaps are mostly too small, by up to about 0.3 eV in cubic III–V compounds, 0.5 in cubic II–VI ones and 0.9 in ZnO, so it can close a narrow gap that is really open. An alloy's small cell can split its top valence bands without any strain, which lifts its valence edge. The small cell also mixes the valleys, so the conduction edge can lie 0.3 eV above the cell's lowest level, and is then uncertain by about 0.1. ", "definition": "A barrier is the step in energy that a carrier meets in passing from the first layer into the second, as the mean of the superlattice's two interfaces. For electrons it is the second layer's conduction edge less the first's, and for holes the first layer's valence edge less the second's.", "barriers_eV": {"HSE06": {"electrons": 0.589, "holes": 0.208}, "HSE06 with spin–orbit coupling": {"electrons": 0.589, "holes": 0.204}}, "alignment_as_calculated": "of type I, with both carriers in the first layer, though its smaller barrier is near enough to zero for the method's error to change the type", "first_layer": {"material": "In0.25Ga0.75N", "cell": "one special quasirandom structure of 32 atoms", "unstrained_a_by_Vegards_law_A": 3.272, "mean_strain_in_plane_percent": -2.63, "strain_along_growth_axis_percent": 2.07, "mean_tensile_stress_in_plane_GPa": -9.8, "mean_bond_lengths_A": {"Ga–N": 1.946, "In–N": 2.092}, "band_gap_eV": {"HSE06": 2.427, "HSE06 with spin–orbit coupling": 2.429}, "HSE06_valleys_above_conduction_edge_eV": {"Γ": [0.0], "U": [2.48, 2.76, 2.51], "M": [3.11, 3.94, 3.15], "K": [3.74]}, "r2SCAN_splitting_of_top_two_valence_bands_by_strain_and_the_cells_low_symmetry_eV": 0.088, "structure_before_relaxing": {"cell_A": [[10.362, 0.0, 0.0], [0.0, 6.364, 0.0], [0.0, -3.182, 5.759]], "symbols": ["In", "N", "Ga", "N", "Ga", "N", "In", "N", "Ga", "N", "Ga", "N", "Ga", "N", "Ga", "N", "Ga", "N", "Ga", "N", "Ga", "N", "Ga", "N", "In", "N", "Ga", "N", "In", "N", "Ga", "N"], "positions_A": [[1.295, 0.0, 1.92], [3.238, 0.0, 1.92], [3.886, 1.591, 0.96], [0.648, 1.591, 0.96], [1.295, -1.591, 4.799], [3.238, -1.591, 4.799], [3.886, 0.0, 3.839], [0.648, 0.0, 3.839], [1.295, 3.182, 1.92], [3.238, 3.182, 1.92], [3.886, 4.773, 0.96], [0.648, 4.773, 0.96], [1.295, 1.591, 4.799], [3.238, 1.591, 4.799], [3.886, 3.182, 3.839], [0.648, 3.182, 3.839], [6.476, 0.0, 1.92], [8.419, 0.0, 1.92], [9.067, 1.591, 0.96], [5.829, 1.591, 0.96], [6.476, -1.591, 4.799], [8.419, -1.591, 4.799], [9.067, 0.0, 3.839], [5.829, 0.0, 3.839], [6.476, 3.182, 1.92], [8.419, 3.182, 1.92], [9.067, 4.773, 0.96], [5.829, 4.773, 0.96], [6.476, 1.591, 4.799], [8.419, 1.591, 4.799], [9.067, 3.182, 3.839], [5.829, 3.182, 3.839]]}, "structure_after_relaxing": {"cell_A": [[10.362, 0.0, 0.0], [0.0, 6.364, 0.0], [0.0, -3.182, 5.784]], "symbols": ["In", "N", "Ga", "N", "Ga", "N", "In", "N", "Ga", "N", "Ga", "N", "Ga", "N", "Ga", "N", "Ga", "N", "Ga", "N", "Ga", "N", "Ga", "N", "In", "N", "Ga", "N", "In", "N", "Ga", "N"], "positions_A": [[1.229, 0.014, 1.946], [3.313, 0.018, 1.843], [3.879, 1.583, 0.927], [0.597, 1.692, 0.874], [1.245, -1.596, 4.849], [3.159, -1.664, 4.917], [3.889, -0.015, 3.846], [0.619, -0.01, 3.955], [1.287, 3.172, 1.912], [3.25, 3.169, 1.949], [3.829, 4.783, 0.955], [0.646, 4.674, 0.892], [1.244, 1.59, 4.844], [3.181, 1.665, 4.906], [3.772, 3.195, 3.882], [0.706, 3.185, 3.816], [6.499, -0.0, 1.896], [8.473, -0.006, 1.928], [9.05, 1.6, 0.935], [5.825, 1.51, 0.857], [6.491, -1.606, 4.817], [8.441, -1.619, 4.832], [9.046, -0.019, 3.859], [5.996, -0.082, 3.755], [6.443, 3.176, 1.979], [8.557, 3.18, 1.967], [9.1, 4.753, 0.955], [5.743, 4.864, 1.003], [6.496, 1.623, 4.858], [8.601, 1.604, 4.841], [9.137, 3.189, 3.844], [5.686, 3.29, 3.911]]}}, "second_layer": {"material": "GaN", "cell": "four atoms", "unstrained_a_by_Vegards_law_A": 3.182, "mean_strain_in_plane_percent": 0.0, "strain_along_growth_axis_percent": -0.0, "mean_tensile_stress_in_plane_GPa": 0.0, "mean_bond_lengths_A": {"Ga–N": 1.947}, "band_gap_eV": {"HSE06": 3.224, "HSE06 with spin–orbit coupling": 3.222}, "HSE06_valleys_above_conduction_edge_eV": {"Γ": [-0.0], "U": [2.18, 2.18, 2.18], "K": [3.11], "M": [3.15, 3.15, 3.15]}, "r2SCAN_splitting_of_top_two_valence_bands_eV": 0.004, "structure_before_relaxing": {"cell_A": [[5.181, 0.0, 0.0], [0.0, 3.182, 0.0], [0.0, -1.591, 2.756]], "symbols": ["Ga", "N", "Ga", "N"], "positions_A": [[1.295, 0.0, 1.837], [3.238, 0.0, 1.837], [3.886, 1.591, 0.919], [0.648, 1.591, 0.919]]}, "structure_after_relaxing": {"cell_A": [[5.181, 0.0, 0.0], [0.0, 3.182, 0.0], [0.0, -1.591, 2.756]], "symbols": ["Ga", "N", "Ga", "N"], "positions_A": [[1.291, 0.0, 1.837], [3.243, 0.0, 1.837], [3.881, 1.591, 0.919], [0.652, 1.591, 0.919]]}}, "superlattice_before_relaxing": {"cell_A": [[10.362, 0.0, 0.0], [0.0, 6.364, 0.0], [0.0, 0.0, 22.592]], "symbols": ["In", "N", "Ga", "N", "Ga", "N", "In", "N", "Ga", "N", "Ga", "N", "Ga", "N", "Ga", "N", "Ga", "N", "Ga", "N", "Ga", "N", "Ga", "N", "In", "N", "Ga", "N", "In", "N", "Ga", "N", "In", "N", "Ga", "N", "Ga", "N", "In", "N", "Ga", "N", "Ga", "N", "Ga", "N", "Ga", "N", "Ga", "N", "Ga", "N", "Ga", "N", "Ga", "N", "In", "N", "Ga", "N", "In", "N", "Ga", "N", "Ga", "N", "Ga", "N", "Ga", "N", "Ga", "N", "Ga", "N", "Ga", "N", "Ga", "N", "Ga", "N", "Ga", "N", "Ga", "N", "Ga", "N", "Ga", "N", "Ga", "N", "Ga", "N", "Ga", "N", "Ga", "N", "Ga", "N", "Ga", "N", "Ga", "N", "Ga", "N", "Ga", "N", "Ga", "N", "Ga", "N", "Ga", "N", "Ga", "N", "Ga", "N", "Ga", "N", "Ga", "N", "Ga", "N", "Ga", "N", "Ga", "N", "Ga", "N"], "positions_A": [[1.229, 0.014, 1.946], [3.313, 0.018, 1.843], [3.879, 1.583, 0.927], [0.597, 1.692, 0.874], [1.245, 4.768, 4.849], [3.159, 4.7, 4.917], [3.889, 6.349, 3.846], [0.619, 6.354, 3.955], [1.287, 3.172, 1.912], [3.25, 3.169, 1.949], [3.829, 4.783, 0.955], [0.646, 4.674, 0.892], [1.244, 1.59, 4.844], [3.181, 1.665, 4.906], [3.772, 3.195, 3.882], [0.706, 3.185, 3.816], [6.499, 6.364, 1.896], [8.473, 6.358, 1.928], [9.05, 1.6, 0.935], [5.825, 1.51, 0.857], [6.491, 4.758, 4.817], [8.441, 4.745, 4.832], [9.046, 6.345, 3.859], [5.996, 6.282, 3.755], [6.443, 3.176, 1.979], [8.557, 3.18, 1.967], [9.1, 4.753, 0.955], [5.743, 4.864, 1.003], [6.496, 1.623, 4.858], [8.601, 1.604, 4.841], [9.137, 3.189, 3.844], [5.686, 3.29, 3.911], [1.229, 3.196, 7.731], [3.313, 3.2, 7.627], [3.879, 4.765, 6.712], [0.597, 4.874, 6.659], [1.245, 1.586, 10.633], [3.159, 1.518, 10.702], [3.889, 3.167, 9.63], [0.619, 3.172, 9.739], [1.287, 6.354, 7.696], [3.25, 6.351, 7.733], [3.829, 1.601, 6.74], [0.646, 1.492, 6.676], [1.244, 4.772, 10.628], [3.181, 4.847, 10.691], [3.772, 0.013, 9.666], [0.706, 0.003, 9.6], [6.499, 3.182, 7.681], [8.473, 3.176, 7.713], [9.05, 4.782, 6.719], [5.825, 4.692, 6.641], [6.491, 1.576, 10.602], [8.441, 1.563, 10.617], [9.046, 3.163, 9.644], [5.996, 3.1, 9.539], [6.443, 6.358, 7.764], [8.557, 6.362, 7.751], [9.1, 1.571, 6.739], [5.743, 1.682, 6.788], [6.496, 4.805, 10.642], [8.601, 4.786, 10.625], [9.137, 0.007, 9.629], [5.686, 0.108, 9.696], [1.291, 0.0, 13.406], [3.243, -0.0, 13.406], [3.881, 1.591, 12.487], [0.652, 1.591, 12.488], [1.291, 4.773, 16.162], [3.243, 4.773, 16.162], [3.881, 6.364, 15.243], [0.652, 0.0, 15.243], [1.291, 3.182, 18.917], [3.243, 3.182, 18.917], [3.881, 4.773, 17.999], [0.652, 4.773, 17.999], [1.291, 1.591, 21.673], [3.243, 1.591, 21.673], [3.881, 3.182, 20.754], [0.652, 3.182, 20.754], [1.291, 3.182, 13.406], [3.243, 3.182, 13.406], [3.881, 4.773, 12.487], [0.652, 4.773, 12.488], [1.291, 1.591, 16.162], [3.243, 1.591, 16.162], [3.881, 3.182, 15.243], [0.652, 3.182, 15.243], [1.291, 0.0, 18.917], [3.243, -0.0, 18.917], [3.881, 1.591, 17.999], [0.652, 1.591, 17.999], [1.291, 4.773, 21.673], [3.243, 4.773, 21.673], [3.881, 6.364, 20.754], [0.652, -0.0, 20.754], [6.472, 0.0, 13.406], [8.424, -0.0, 13.406], [9.062, 1.591, 12.487], [5.833, 1.591, 12.488], [6.472, 4.773, 16.162], [8.424, 4.773, 16.162], [9.062, 6.364, 15.243], [5.833, 0.0, 15.243], [6.472, 3.182, 18.917], [8.424, 3.182, 18.917], [9.062, 4.773, 17.999], [5.833, 4.773, 17.999], [6.472, 1.591, 21.673], [8.424, 1.591, 21.673], [9.062, 3.182, 20.754], [5.833, 3.182, 20.754], [6.472, 3.182, 13.406], [8.424, 3.182, 13.406], [9.062, 4.773, 12.487], [5.833, 4.773, 12.488], [6.472, 1.591, 16.162], [8.424, 1.591, 16.162], [9.062, 3.182, 15.243], [5.833, 3.182, 15.243], [6.472, 0.0, 18.917], [8.424, -0.0, 18.917], [9.062, 1.591, 17.999], [5.833, 1.591, 17.999], [6.472, 4.773, 21.673], [8.424, 4.773, 21.673], [9.062, 6.364, 20.754], [5.833, -0.0, 20.754]]}, "superlattice_after_relaxing": {"cell_A": [[10.362, 0.0, 0.0], [0.0, 6.364, 0.0], [0.0, 0.0, 22.592]], "symbols": ["In", "N", "Ga", "N", "Ga", "N", "In", "N", "Ga", "N", "Ga", "N", "Ga", "N", "Ga", "N", "Ga", "N", "Ga", "N", "Ga", "N", "Ga", "N", "In", "N", "Ga", "N", "In", "N", "Ga", "N", "In", "N", "Ga", "N", "Ga", "N", "In", "N", "Ga", "N", "Ga", "N", "Ga", "N", "Ga", "N", "Ga", "N", "Ga", "N", "Ga", "N", "Ga", "N", "In", "N", "Ga", "N", "In", "N", "Ga", "N", "Ga", "N", "Ga", "N", "Ga", "N", "Ga", "N", "Ga", "N", "Ga", "N", "Ga", "N", "Ga", "N", "Ga", "N", "Ga", "N", "Ga", "N", "Ga", "N", "Ga", "N", "Ga", "N", "Ga", "N", "Ga", "N", "Ga", "N", "Ga", "N", "Ga", "N", "Ga", "N", "Ga", "N", "Ga", "N", "Ga", "N", "Ga", "N", "Ga", "N", "Ga", "N", "Ga", "N", "Ga", "N", "Ga", "N", "Ga", "N", "Ga", "N", "Ga", "N"], "positions_A": [[1.234, -0.004, 1.934], [3.323, -0.003, 1.796], [3.886, 1.597, 0.931], [0.625, 1.702, 0.892], [1.258, 4.767, 4.853], [3.171, 4.7, 4.908], [3.889, 6.342, 3.814], [0.637, 6.352, 3.952], [1.296, 3.181, 1.93], [3.265, 3.181, 1.952], [3.884, 4.762, 0.924], [0.626, 4.656, 0.888], [1.259, 1.59, 4.843], [3.198, 1.658, 4.891], [3.789, 3.195, 3.877], [0.714, 3.186, 3.829], [6.517, 6.342, 1.866], [8.491, 6.358, 1.955], [9.068, 1.607, 0.984], [5.82, 1.494, 0.892], [6.499, 4.753, 4.809], [8.448, 4.747, 4.837], [9.061, 6.344, 3.869], [5.996, 6.258, 3.725], [6.452, 3.196, 1.936], [8.562, 3.179, 2.004], [9.07, 4.748, 0.979], [5.812, 4.866, 0.855], [6.495, 1.609, 4.825], [8.602, 1.599, 4.843], [9.142, 3.188, 3.864], [5.703, 3.29, 3.881], [1.232, 3.196, 7.747], [3.317, 3.198, 7.62], [3.886, 4.762, 6.702], [0.607, 4.87, 6.663], [1.249, 1.563, 10.635], [3.164, 1.507, 10.684], [3.887, 3.17, 9.628], [0.628, 3.174, 9.771], [1.297, 6.357, 7.686], [3.262, 6.351, 7.72], [3.841, 1.601, 6.728], [0.654, 1.498, 6.675], [1.25, 4.797, 10.631], [3.191, 4.861, 10.68], [3.782, 0.014, 9.647], [0.708, 0.004, 9.58], [6.507, 3.181, 7.671], [8.483, 3.177, 7.7], [9.057, 4.784, 6.711], [5.831, 4.692, 6.637], [6.496, 1.595, 10.604], [8.446, 1.564, 10.567], [9.051, 3.169, 9.62], [5.995, 3.108, 9.532], [6.443, 6.356, 7.772], [8.555, 6.363, 7.728], [9.105, 1.573, 6.73], [5.757, 1.677, 6.771], [6.494, 4.792, 10.674], [8.6, 4.794, 10.577], [9.137, 0.009, 9.591], [5.699, 0.104, 9.723], [1.283, 0.012, 13.416], [3.227, 0.02, 13.443], [3.87, 1.578, 12.481], [0.623, 1.578, 12.474], [1.281, 4.774, 16.158], [3.234, 4.772, 16.167], [3.875, 6.37, 15.266], [0.637, 0.002, 15.245], [1.285, 3.182, 18.907], [3.238, 3.183, 18.921], [3.875, 4.774, 18.006], [0.646, 4.776, 17.995], [1.286, 1.612, 21.674], [3.238, 1.602, 21.686], [3.881, 3.181, 20.755], [0.642, 3.179, 20.729], [1.278, 3.173, 13.39], [3.225, 3.171, 13.401], [3.827, 4.795, 12.517], [0.666, 4.788, 12.488], [1.28, 1.591, 16.163], [3.231, 1.596, 16.176], [3.869, 3.179, 15.244], [0.644, 3.181, 15.232], [1.281, -0.001, 18.93], [3.234, -0.001, 18.931], [3.874, 1.591, 18.01], [0.646, 1.587, 17.999], [1.285, 4.749, 21.671], [3.234, 4.759, 21.681], [3.875, 6.363, 20.772], [0.65, -0.001, 20.777], [6.454, 0.026, 13.436], [8.407, 0.001, 13.38], [9.043, 1.587, 12.441], [5.835, 1.611, 12.457], [6.464, 4.774, 16.167], [8.417, 4.773, 16.157], [9.051, 6.366, 15.231], [5.828, 0.017, 15.27], [6.467, 3.182, 18.927], [8.419, 3.182, 18.934], [9.057, 4.773, 18.004], [5.829, 4.772, 18.002], [6.468, 1.574, 21.67], [8.419, 1.592, 21.727], [9.058, 3.179, 20.78], [5.833, 3.179, 20.764], [6.457, 3.175, 13.444], [8.414, 3.186, 13.372], [9.091, 4.78, 12.464], [5.762, 4.776, 12.641], [6.469, 1.596, 16.188], [8.421, 1.594, 16.161], [9.055, 3.182, 15.227], [5.823, 3.172, 15.271], [6.47, 0.001, 18.913], [8.425, -0.0, 18.94], [9.059, 1.591, 18.008], [5.827, 1.594, 18.013], [6.47, 4.786, 21.654], [8.419, 4.768, 21.722], [9.061, 6.363, 20.793], [5.827, 0.001, 20.731]]}, "run_times": ["r²SCAN+rVV10 relaxation of a strained layer in VASP, 2 runs (4 to 32 atoms): 87 to 2,125 s each on 16 vCPUs (AMD EPYC, Intel Xeon).", "r²SCAN and HSE06 levels of a strained layer in VASP, 2 runs (4 to 32 atoms): 257 to 5,205 s each on 16 vCPUs (AMD EPYC).", "r²SCAN levels of a strained layer, without and with spin–orbit coupling, in VASP, 2 runs (4 to 32 atoms): 47 to 1,272 s each on 16 vCPUs (AMD EPYC, Intel Xeon).", "r²SCAN relaxation of the superlattice in VASP (128 atoms): 1,869 s on 60 vCPUs (AMD EPYC)."]}